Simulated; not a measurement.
{"formula": "MgCo3C", "space_group": "Pm-3m", "property": "plasma frequency and Fermi velocity", "method": {"name": "r²SCAN", "program": "The DFT code and BoltzTraP2 26.3.1", "known_error": "In our tests on 28 metals, its plasma frequencies missed the measured ones by 13% in the median and were mostly too high, most of all in the magnets Fe and FeSn, at 1.7 and 2.6 times the measured."}, "notes": ["BoltzTraP2 interpolated the bands from 192 irreducible k-points. The sums over the Fermi surface are at 300 K, without spin–orbit coupling, averaged over magnetic domains. The plasma frequency is Drude's, unscreened. All electrons are taken to have one mean free path λ, which isn't calculated. Correlations that make electrons heavier are left out.", "These are the figures of the magnetic order that is given, and can change much with that order.", "The remaining notes are on the crystal's structure and ground state.", "r²SCAN puts the magnetic metals Cr, Fe and Co too low in energy beside many of their compounds, so one that has been made can seem unstable, most of all where that element is among its competing phases.", "r²SCAN can give a metal moments that are too large, or that the real one lacks, and can choose the wrong order."], "caution": "The crystal's structure or ground state is in some doubt; see the notes after the results.", "structure": {"cell": {"a": 3.767}, "sites": [["Mg", "1a", 0, 0, 0], ["Co", "3c", 0, 0.5, 0.5], ["C", "1b", 0.5, 0.5, 0.5]], "relaxed_in": "r²SCAN", "starting_structure": "a calculated one from the Materials Project"}, "values": {"plasma_frequency_eV": 2.31, "rms_fermi_velocity_1e5_m_per_s": 2.39, "resistivity_times_mean_free_path_1e-16_ohm_m2": 22.7}, "ground_state": {"method": "r²SCAN", "program": "dft", "energy_above_hull_meV_per_atom": 53, "magnetic_order": "antiferromagnetic"}, "notes_on_the_results": {"notes": ["The remaining notes are on the crystal's structure and ground state.", "In its magnetic order, a distortion strains the crystal by up to 1.4%, which is averaged out in the structure that is given."]}, "run_times": {"this_property": ["r²SCAN single point with band energies, 3 runs (10 atoms, 1,024 k-points, spin-polarised): from 21 s (bands at 75 k-points) to 32 s (bands at 320 k-points) on 16 vCPUs (AMD EPYC), summing to 77 s.", "BoltzTraP2, band interpolation and Boltzmann transport, 2 runs (10 atoms, 10 bands): 5 s (75 irreducible k-points) and 6 s (192 irreducible k-points) on 4 vCPUs (AMD EPYC).", "Together these used 21 vCPU-minutes."]}}